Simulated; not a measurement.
{"material": "amorphous SiO₂/largely crystalline HfO₂ with an oxide layer of 50% Mo and 50% P", "family": "dipole layers between amorphous silica and largely crystalline hafnia", "design": {"dopant": "Mo", "codopant": "P", "share": 50}, "added_cations_1e14_per_cm2": {"Mo": 3.63, "P": 3.63}, "method": "Learned potentials made this structure. NEP89 quenched the two films, and PET-MAD relaxed them, and then, with every mass set to 25 u, melted the middle of the stack at 5000 K, held it at 3200 K for 4.5 ps, cooled it to 1400 K in 9 ps and then to 100 K, and relaxed it. r²SCAN at 500 eV (PAW, Γ point, dipole correction) then relaxed it for up to 12 steps, towards 0.12 eV/Å. Atoms tagged 0 stayed where the potentials put them, and those tagged 2 moved as one body. The undoped stacks' and crystalline oxides' values were calculated beforehand in the DFT code, with the same PAW files. A threshold shift is the vacuum step of a blank, which is the same stack with a layer of HfO₂, less this stack's. In trials with P alone, no chain of bonds joined the silica to the hafnia in 3 of 16 cells. The shift of such a cell is that of two separate faces with the oxide between them, and not of a bonded gate stack.", "check_against_measurements": "This method missed its check: for six elements, differences between mean shifts were 0.32 V off, where 0.25 was allowed and predicting no change gives 0.44. That supports a large change's direction, and not its size. The other quantities are unchecked. No measured shift was compared for Mo. No measured shift was compared for P.", "limits": "There is no silicon channel, gate metal or fixed charge, and the layer was put at the interface by hand. The potentials have no explicit long-range electrostatics. PET-MAD's energies favour large dipoles more than r²SCAN's do, so it probably exaggerates differences between layers. The slab's free faces can set its gap. The melt's height is fixed by an assumed volume for each oxide, which the added thickness mostly repeats.", "note": "This is one small glass. Its step scatters from glass to glass by 0.6 to 1.2 V, depending on the layer, so only the mean of many is a prediction. A state's shares are as the DFT code divides it among the atoms, and another division would give other shares.", "zero_of_the_shifts": "The blank only adds HfO₂ to HfO₂, which should shift nothing, yet its vacuum step lies 0.26 ± 0.05 V from that of the stack with no layer, for an unknown cause. So the zero of these shifts is unsure by about that much, and those from the blank were mostly more negative than the measured ones.", "threshold_shift_of_all_cells_V": {"mean": -0.335, "standard_error": 0.084, "cells": 124, "mean_from_the_stack_with_no_layer": -0.061}, "r2SCAN": {"vacuum_step_hafnia_less_silica_eV": -1.332, "slab_gap_eV": 2.164, "highest_filled_state_shares": {"Si": 0.0, "O": 0.95, "Hf": 0.0, "P": 0.04, "Mo": 0.01}, "lowest_empty_state_shares": {"Si": 0.02, "O": 0.37, "Hf": 0.0, "P": 0.01, "Mo": 0.6}, "threshold_shift_V": 0.711, "largest_force_left_eV_per_angstrom": 1.937, "dopants": {"Mo": {"effective_coordination_number": 3.8, "oxygen_bond_angstrom": 1.785, "share_of_its_oxygens_on_Si": 0.24, "share_of_its_oxygens_on_Hf": 0.18}, "P": {"effective_coordination_number": 3.93, "oxygen_bond_angstrom": 1.539, "share_of_its_oxygens_on_Si": 0.25, "share_of_its_oxygens_on_Hf": 0.25}}, "Si_O_Si_bridges": 43, "oxygens_on_one_Si": 10, "O_O_bonds": 0}, "structure_from_the_learned_potentials": {"cell_angstrom": [10.5, 10.5, 31.0], "elements": "Si O O Si Si O O O O Si O O O Si O Si O Si O O O O Si O Si Si Si Si O O Si O O O Si Si Si Si O O O O Si O O O Si O O O O O O O O Si O O O O O O O O O Si O Si O Si O Si O O O Hf O O Hf O Hf Hf Hf O O Hf Hf O Hf O O O Hf O Hf O O O O O Hf Hf O O Hf O Hf O O O O O O Hf Hf O O Hf O O O O O Hf O Hf O O O Hf O Hf O O O Hf Hf O O Hf O O O O O P O O O O O Mo O O P O O O O O O P Mo O Mo O Mo O O O O O O P", "tags": "011110101110101011011100011100110011010010000101001111111101111000100001212211212121211222211211112122212211112111122122121122222212211212112121111111111111111111111111111111", "positions_angstrom": [[6.169, 8.598, 8.658], [6.547, 0.929, 15.598], [9.933, 3.152, 9.97], [9.476, 9.844, 11.072], [8.028, 5.789, 11.873], [3.147, 6.063, 6.898], [3.624, 6.555, 11.125], [7.966, 6.501, 6.155], [5.182, 8.234, 9.881], [7.2, 8.418, 12.862], [2.026, 5.289, 18.403], [3.481, 0.656, 8.318], [5.028, 4.756, 13.924], [1.668, 5.991, 7.589], [8.384, 2.514, 14.687], [1.436, 3.488, 6.289], [0.509, 10.004, 11.661], [1.64, 2.059, 13.191], [7.749, 8.847, 8.849], [1.096, 4.542, 16.01], [4.914, 1.202, 10.363], [7.952, 6.964, 12.998], [9.06, 3.06, 6.635], [9.16, 4.525, 7.279], [2.323, 1.757, 8.506], [0.064, 3.964, 11.249], [5.704, 3.807, 12.754], [2.056, 6.308, 10.657], [2.502, 4.258, 5.276], [5.231, 5.897, 5.498], [8.588, 7.662, 9.58], [9.444, 5.017, 11.787], [0.892, 1.212, 9.027], [1.892, 6.64, 9.068], [4.422, 8.0, 11.279], [2.145, 3.33, 15.967], [6.396, 6.218, 6.642], [1.602, 8.845, 12.074], [6.425, 4.864, 7.58], [9.197, 1.808, 7.668], [6.764, 5.758, 16.009], [5.918, 7.503, 7.498], [6.14, 3.351, 7.003], [2.119, 2.193, 6.953], [5.834, 2.175, 8.072], [2.91, 2.738, 9.692], [3.899, 4.96, 5.926], [3.183, 9.05, 11.668], [10.445, 3.09, 5.695], [4.702, 3.563, 6.254], [8.159, 10.078, 17.333], [2.809, 1.63, 12.137], [1.408, 4.846, 10.925], [0.507, 2.89, 12.396], [5.659, 8.15, 12.34], [3.798, 2.235, 10.979], [4.592, 3.477, 11.647], [9.127, 0.635, 10.143], [7.493, 2.953, 6.12], [2.289, 2.868, 14.432], [7.721, 6.664, 10.521], [9.759, 8.473, 10.271], [1.34, 9.726, 15.932], [9.209, 6.753, 8.486], [0.376, 6.528, 6.668], [5.028, 0.92, 8.737], [8.155, 9.468, 11.999], [9.854, 1.72, 9.151], [5.696, 10.062, 8.237], [9.309, 6.097, 7.038], [1.32, 4.409, 7.649], [0.815, 5.406, 17.354], [7.406, 10.23, 23.906], [6.471, 7.959, 17.067], [2.152, 2.494, 25.672], [5.656, 3.865, 24.196], [7.816, 6.265, 18.364], [0.32, 9.65, 20.4], [3.908, 6.449, 25.299], [2.208, 8.99, 22.071], [2.156, 3.864, 24.199], [5.685, 10.241, 20.27], [9.155, 9.116, 24.199], [3.984, 0.957, 20.055], [5.658, 5.304, 25.722], [7.508, 2.291, 21.477], [0.346, 8.017, 21.594], [7.404, 7.704, 23.715], [0.408, 6.451, 25.299], [0.403, 7.703, 23.714], [9.155, 7.745, 25.672], [5.692, 8.626, 21.981], [2.319, 10.33, 20.362], [5.657, 0.054, 25.722], [2.309, 4.935, 20.333], [6.939, 5.962, 20.811], [5.751, 1.041, 21.838], [9.093, 8.891, 22.185], [2.153, 7.744, 25.674], [1.366, 8.844, 13.704], [2.155, 9.115, 24.2], [7.407, 6.45, 25.298], [3.9, 7.703, 23.716], [5.7, 3.599, 21.88], [0.406, 1.201, 25.297], [0.406, 10.228, 23.908], [0.402, 2.566, 21.56], [9.444, 6.778, 20.816], [2.106, 1.181, 21.834], [10.037, 8.793, 18.249], [0.402, 2.452, 23.712], [1.878, 6.631, 21.344], [0.885, 6.956, 16.715], [8.989, 5.09, 19.805], [7.536, 7.686, 21.527], [9.156, 0.054, 25.722], [3.899, 2.452, 23.713], [5.636, 4.565, 19.961], [0.407, 4.98, 23.909], [2.156, 0.053, 25.723], [2.22, 3.703, 22.078], [5.653, 2.495, 25.668], [4.234, 5.982, 20.611], [3.784, 7.635, 21.579], [2.158, 5.302, 25.724], [3.906, 1.201, 25.297], [9.153, 2.495, 25.668], [3.906, 4.979, 23.909], [5.653, 7.745, 25.67], [9.156, 3.866, 24.196], [9.933, 5.055, 18.041], [7.406, 1.202, 25.295], [3.905, 10.228, 23.909], [9.096, 3.574, 22.125], [7.297, 1.007, 19.843], [5.655, 9.116, 24.198], [3.941, 2.256, 21.598], [7.401, 2.455, 23.712], [3.855, 1.484, 16.519], [8.966, 10.403, 19.532], [9.157, 5.304, 25.722], [7.461, 8.993, 19.999], [7.407, 4.981, 23.906], [3.954, 9.008, 20.175], [2.101, 8.138, 18.759], [6.681, 6.448, 17.428], [9.393, 1.261, 21.082], [3.599, 4.008, 16.366], [9.99, 1.173, 18.167], [0.995, 0.782, 13.989], [5.539, 0.042, 18.131], [1.055, 8.578, 17.496], [6.887, 4.666, 12.093], [1.756, 0.066, 18.251], [6.957, 2.278, 14.895], [6.131, 3.208, 15.862], [8.914, 7.682, 16.09], [7.56, 3.654, 19.923], [0.308, 4.27, 20.399], [5.545, 2.858, 18.365], [5.412, 5.713, 17.967], [0.604, 9.903, 14.584], [5.413, 1.548, 17.193], [4.142, 6.554, 15.624], [7.835, 8.951, 16.047], [7.01, 9.032, 14.35], [4.943, 5.092, 15.727], [1.219, 7.367, 11.561], [3.82, 3.593, 20.07], [6.16, 2.421, 13.491], [9.627, 9.769, 14.698], [1.462, 2.258, 17.022], [1.362, 2.003, 19.586], [0.982, 1.422, 18.226]]}, "structure_after_r2SCAN": {"cell_angstrom": [10.5, 10.5, 31.0], "elements": "Si O O Si Si O O O O Si O O O Si O Si O Si O O O O Si O Si Si Si Si O O Si O O O Si Si Si Si O O O O Si O O O Si O O O O O O O O Si O O O O O O O O O Si O Si O Si O Si O O O Hf O O Hf O Hf Hf Hf O O Hf Hf O Hf O O O Hf O Hf O O O O O Hf Hf O O Hf O Hf O O O O O O Hf Hf O O Hf O O O O O Hf O Hf O O O Hf O Hf O O O Hf Hf O O Hf O O O O O P O O O O O Mo O O P O O O O O O P Mo O Mo O Mo O O O O O O P", "tags": "011110101110101011011100011100110011010010000101001111111101111000100001212211212121211222211211112122212211112111122122121122222212211212112121111111111111111111111111111111", "positions_angstrom": [[6.169, 8.598, 8.658], [7.207, 1.617, 15.574], [9.964, 3.194, 9.897], [9.569, 9.863, 11.059], [8.119, 5.873, 11.828], [3.147, 6.063, 6.898], [3.67, 6.592, 11.14], [7.966, 6.501, 6.155], [5.239, 8.214, 9.896], [7.303, 8.441, 12.876], [2.677, 5.763, 18.299], [3.481, 0.656, 8.318], [5.172, 5.07, 13.669], [1.668, 5.991, 7.589], [8.535, 3.501, 14.364], [1.436, 3.488, 6.289], [0.582, 10.028, 11.692], [1.684, 2.275, 13.152], [7.749, 8.847, 8.849], [1.175, 4.913, 16.199], [4.92, 1.232, 10.354], [8.015, 6.964, 13.028], [9.06, 3.06, 6.635], [9.16, 4.525, 7.279], [2.323, 1.757, 8.506], [0.098, 4.022, 11.165], [5.777, 4.014, 12.586], [2.099, 6.361, 10.669], [2.502, 4.258, 5.276], [5.231, 5.897, 5.498], [8.675, 7.746, 9.555], [9.526, 5.111, 11.69], [0.892, 1.212, 9.027], [1.892, 6.64, 9.068], [4.507, 8.018, 11.304], [2.256, 3.796, 15.841], [6.396, 6.218, 6.642], [1.742, 8.926, 12.072], [6.425, 4.864, 7.58], [9.197, 1.808, 7.668], [6.841, 6.35, 15.609], [5.918, 7.503, 7.498], [6.14, 3.351, 7.003], [2.119, 2.193, 6.953], [5.834, 2.175, 8.072], [2.926, 2.765, 9.652], [3.899, 4.96, 5.926], [3.297, 9.119, 11.587], [10.445, 3.09, 5.695], [4.702, 3.563, 6.254], [8.879, 10.305, 16.922], [2.884, 1.806, 12.161], [1.47, 4.888, 10.914], [0.499, 2.932, 12.293], [5.741, 8.188, 12.368], [3.844, 2.319, 10.939], [4.655, 3.581, 11.526], [9.158, 0.67, 10.177], [7.493, 2.953, 6.12], [2.181, 3.279, 14.32], [7.814, 6.826, 10.544], [9.9, 8.579, 10.126], [1.488, 10.084, 15.93], [9.209, 6.753, 8.486], [0.376, 6.528, 6.668], [5.028, 0.92, 8.737], [8.255, 9.426, 11.938], [9.854, 1.72, 9.151], [5.696, 10.062, 8.237], [9.309, 6.097, 7.038], [1.32, 4.409, 7.649], [1.323, 5.954, 17.452], [8.475, 10.911, 23.829], [6.932, 8.319, 17.062], [3.221, 3.175, 25.595], [6.725, 4.547, 24.119], [7.638, 6.113, 18.148], [1.441, 10.248, 20.43], [4.977, 7.13, 25.222], [3.31, 9.614, 21.999], [3.225, 4.545, 24.122], [6.697, 10.826, 20.228], [10.224, 9.797, 24.122], [5.025, 1.574, 19.993], [6.728, 5.985, 25.646], [8.494, 2.864, 21.489], [1.463, 8.583, 21.558], [8.474, 8.385, 23.638], [1.477, 7.132, 25.222], [1.472, 8.384, 23.638], [10.225, 8.426, 25.595], [6.71, 9.244, 21.922], [3.376, 10.93, 20.227], [6.727, 0.735, 25.645], [3.358, 5.542, 20.157], [8.07, 6.513, 20.783], [6.724, 1.666, 21.823], [10.116, 9.616, 22.014], [3.222, 8.425, 25.597], [1.753, 9.072, 13.721], [3.224, 9.796, 24.123], [8.477, 7.132, 25.221], [4.97, 8.384, 23.639], [6.72, 4.25, 21.812], [1.475, 1.882, 25.22], [1.475, 10.91, 23.832], [1.518, 3.113, 21.511], [10.483, 7.315, 21.098], [3.163, 1.804, 21.728], [10.717, 9.188, 18.507], [1.471, 3.134, 23.636], [2.959, 7.22, 21.253], [1.488, 7.438, 16.725], [10.006, 5.541, 20.217], [8.572, 8.252, 21.51], [10.225, 0.735, 25.645], [4.968, 3.134, 23.636], [6.724, 5.161, 19.805], [1.477, 5.661, 23.832], [3.226, 0.734, 25.646], [3.308, 4.357, 21.996], [6.722, 3.177, 25.591], [5.317, 6.633, 20.4], [4.849, 8.233, 21.471], [3.228, 5.984, 25.647], [4.975, 1.883, 25.22], [10.222, 3.177, 25.591], [4.975, 5.66, 23.832], [6.723, 8.426, 25.593], [10.225, 4.548, 24.12], [10.519, 5.981, 18.373], [8.476, 1.883, 25.218], [4.974, 10.91, 23.832], [10.133, 4.312, 22.032], [8.369, 1.504, 19.971], [6.724, 9.798, 24.121], [4.989, 2.912, 21.522], [8.47, 3.136, 23.635], [4.601, 2.055, 17.005], [9.988, 10.829, 19.929], [10.226, 5.985, 25.645], [8.413, 9.491, 19.976], [8.476, 5.662, 23.83], [4.958, 9.576, 20.038], [2.851, 8.568, 18.747], [6.753, 6.79, 17.104], [10.421, 1.878, 21.29], [3.731, 4.425, 16.04], [10.761, 1.461, 18.325], [1.134, 0.983, 13.965], [6.626, 0.642, 18.158], [1.662, 9.016, 17.591], [6.951, 4.757, 11.798], [2.559, 0.44, 18.1], [7.224, 2.964, 14.752], [6.321, 3.792, 15.716], [9.404, 7.76, 16.146], [8.563, 4.143, 19.938], [1.422, 4.755, 20.356], [6.643, 3.471, 18.314], [5.297, 6.244, 17.362], [0.856, 10.072, 14.531], [6.251, 2.123, 17.247], [4.092, 6.989, 14.98], [8.384, 9.082, 15.885], [7.253, 9.139, 14.326], [4.988, 5.619, 15.447], [1.306, 7.444, 11.6], [4.855, 4.21, 19.947], [6.291, 2.724, 13.448], [9.9, 9.758, 14.471], [1.953, 2.562, 16.88], [2.279, 2.4, 19.441], [1.728, 1.76, 18.161]]}, "run_times": ["melt and quench of 2 cells with the learned potential PET-MAD, 64 runs (174 atoms): 2,265 to 5,448 s each on 4 vCPUs (AMD EPYC, Intel Xeon).", "r²SCAN relaxation, 127 runs (174 atoms): 117 to 1,138 s each on 16 vCPUs (AMD EPYC, Intel Xeon).", "HSE06 single point, 4 runs (174 atoms): 547 to 857 s each on 16 vCPUs (AMD EPYC)."]}